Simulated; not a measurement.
{"formula": "Sc3MgPt4", "space_group": "P4/mmm", "property": "optical response and colour of a metal", "method": {"name": "r²SCAN", "program": "dft", "known_error": "In our tests on 21 metals, its reflectance near 633 nm missed the measured one by 4 percentage points in the median, but by 19 to 28 in copper, TiN and AuAl₂, and in an earlier test by 38 in VN."}, "notes": ["The spectrum is that of independent particles, without local fields or spin–orbit coupling. The free electrons' damping isn't calculated, but taken as 0.1 eV. The transitions between bands are smeared by 0.1 eV, and their lifetimes, which would smooth peaks and dips, are left out.", "A reflectance is a flat surface's at normal incidence, and the colour is that of its mirror reflection in daylight. They and ε are means over polarisations. The film is free-standing and has that mean ε, and the sunlight is AM1.5G. The sphere is far smaller than the wavelength, and a value for a range is a mean over photon energy.", "The lowest plasmon is taken as the first energy at which ε₁ rises through zero with an ε₂ under 2, or under 5 if that zero is sharp. The strongest peak of energy loss can lie far higher. Over 8 eV ε₁ often grazes zero, so the plasmon can be many eV wide, and another zero could have counted. Its energy hasn't been tested against measurement."], "structure": {"cell": {"a": 4.605, "c": 6.489}, "sites": [["Sc", "1a", 0, 0, 0], ["Sc", "1b", 0, 0, 0.5], ["Sc", "1c", 0.5, 0.5, 0], ["Mg", "1d", 0.5, 0.5, 0.5], ["Pt", "4i", 0, 0.5, 0.2489]], "relaxed_in": "r²SCAN", "starting_structure": "a calculated one from the Alexandria database"}, "values": {"unscreened_plasma_energy_of_free_electrons_eV": 6.9, "polarisation_of_plasmon_and_onset": "none, as they are those of the mean ε", "lowest_plasmon_eV": 11.88, "interband_onset_eV": null, "reflectance_percent": {"450 nm": 28, "550 nm": 56, "633 nm": 72, "650 nm": 74}, "permittivity_at_633_nm": {"ε1": -8.7, "ε2": 5.7}, "interband_ε2": {"0.5 eV": 46, "0.75 eV": 26, "1 eV": 14, "1.25 eV": 7.2, "1.5 eV": 6.1, "2 eV": 5.0, "3 eV": 5.0, "5 eV": 14}, "plasmonic_quality_−ε1/ε2_at_633_nm": 1.5, "colour_CIELAB": {"L*": 80, "a*": 4, "b*": 32, "C*": 32}, "sunlight_absorbed_by_an_opaque_piece_percent": 29, "daylight_through_a_10_nm_film_percent": 57, "width_of_hyperbolic_range_eV": 0.0, "absorption_of_a_small_sphere_in_water_um2_per_um3": {"400 to 700 nm": 35, "700 to 1350 nm": 3.1}, "mean_interband_ε2_from_800_to_2500_nm": 17}, "ground_state": {"method": "r²SCAN", "program": "dft", "energy_above_hull_meV_per_atom": 11, "magnetic_order": "none"}, "notes_on_the_results": {"notes": ["The free electrons' plasma energy is 6.90 eV (6.9 across c and 7.0 along c). The mean ε₁ first rises through zero at 2.66 eV, but with an ε₂ of 4.8 that is too damped to count as a plasmon. With such a loss a zero counts only if its width is under a fifth of its energy, and this one's width is 1.15 eV. The lowest zero that is sharp, or has little loss, is the plasmon at 11.88 eV.", "Up to 8 eV, the mean ε₂ of the transitions between bands has a local peak of 14 at 4.8 eV. It is already over 1 at 0.3 eV, the lowest energy that is looked at, so no onset is given. A clear window, in which it stays under 1 just above the plasmon, is looked for only where the plasmon lies under 5 eV.", "Between 0.5 and 5 eV, a small sphere of it in water absorbs with its most prominent peak at 2.36 eV, where its cross-section for each volume is 53 μm² per μm³ and ε is −2.9 + 4.6i. The sphere's plasmon needs ε₁ near −3.5 and a small ε₂.", "From 4.99 eV to 5.42 eV, ε₁ is negative for one polarisation and positive for another. But to count as hyperbolic it has to be larger in size than ε₂ in both, and no such range is 0.05 eV wide. Within that stretch it comes nearest at 5.28 eV, where ε is −2.3 + 13i across c and 1.4 + 12i along c."]}, "run_times": {"this_property": ["r²SCAN single point with independent-particle optics (8 atoms, 490 k-points, 245-point k-mesh for the optics, 137 bands, k·p interpolation between the k-points): 67 s on 4 vCPUs (AMD EPYC)."]}}